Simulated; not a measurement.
{"formula": "Ga4GeSb2Se", "space_group": "I-42m", "property": "quasiparticle band gap", "method": {"name": "G₀W₀ from r²SCAN, without phonons or spin–orbit coupling, but for the values that name the coupling", "program": "dft", "known_error": "In our tests on 16 semiconductors with heavy atoms, none an oxide, G₀W₀ from r²SCAN missed the measured band gap by 0.2 eV on average without spin–orbit coupling, and by 0.13 with it."}, "notes": ["For the gap with spin–orbit coupling, each band edge is moved as the coupling moves it in r²SCAN.", "The DFT code gives the quasiparticle levels, and our own scripts extrapolate them in plane waves and k-points and interpolate them onto a denser mesh of k-points.", "The remaining notes are on the crystal's structure and ground state.", "The ground state's two gaps alone don't show whether spin–orbit coupling has inverted the bands."], "structure": {"cell": {"a": 5.921, "c": 11.854}, "sites": [["Ga", "8i", 0.2395, 0.2395, 0.1182], ["Ge", "2a", 0, 0, 0], ["Sb", "4d", 0, 0.5, 0.25], ["Se", "2b", 0, 0, 0.5]], "relaxed_in": "r²SCAN+rVV10", "starting_structure": "a calculated one from the Alexandria database"}, "values": {"band_gap_eV": 0.69, "gap_type": "direct", "valence_top_at": "Γ", "conduction_bottom_at": "Γ", "least_direct_gap_eV": 0.69, "numerical_error_eV": 0.06, "quasiparticle_weight_at_valence_top": 0.74, "quasiparticle_weight_at_conduction_bottom": 0.75, "gap_between_the_same_states_in_r²SCAN_eV": 0.38, "gap_between_the_same_states_with_bare_exchange_eV": 5.0, "band_gap_with_spin_orbit_eV": 0.52, "least_direct_gap_with_spin_orbit_eV": 0.52}, "ground_state": {"method": "r²SCAN+rVV10", "program": "dft", "energy_above_hull_meV_per_atom": 27, "band_gap_eV": 0.37, "band_gap_with_spin_orbit_eV": 0.19, "magnetic_order": "none"}, "notes_on_the_results": {"notes": ["G₀W₀ starts from r²SCAN without rVV10, whose gap on this structure is 0.38 eV.", "On 75 k-points, with the screening and the empty bands cut off at 100 eV, G₀W₀'s gap is an unconverged 0.75 eV. Extrapolating the mesh, from 32 and 75 points, changes that by +0.04 eV. Extrapolating the basis, by runs with harder PAW files and cutoffs of up to 260 eV on a coarser mesh, and by a remainder that is fitted to higher cutoffs in small cells, changes it by −0.10 eV. The numerical error is about ±0.06 eV, mostly from the basis.", "With the coupling, r²SCAN's least direct gap is 0.21 eV. Its bands are taken not to be inverted, since the states on the gap's two sides don't exchange their weights on the elements."]}, "run_times": {"this_property": ["G₀W₀@r²SCAN quasiparticle energies with their ground state, 4 runs (8 atoms): from 12 s (4 k-points, 528 bands, 100 eV screening cutoff) to 49 s (4 k-points, 1,078 bands, 165 eV screening cutoff) on 4 vCPUs (AMD EPYC), summing to 2.3 min.", "G₀W₀@r²SCAN quasiparticle energies with their ground state, 2 runs (8 atoms): 25 s (75 k-points, 528 bands, 100 eV screening cutoff) and 52 s (4 k-points, 2,056 bands, 260 eV screening cutoff) on 16 vCPUs (AMD EPYC).", "r²SCAN+rVV10 single point with band energies (8 atoms, 147 k-points, bands at 11 k-points): 13 s on 4 vCPUs (AMD EPYC).", "r²SCAN single point, 2 runs (8 atoms): 13 s (75 k-points) and 19 s (200 k-points) on 4 vCPUs (AMD EPYC).", "r²SCAN single point with band energies, 3 runs (8 atoms, 147 k-points): from 18 s (bands at 3 k-points) to 37 s (bands at 70 k-points) on 4 vCPUs (AMD EPYC), summing to 76 s.", "r²SCAN+SOC single point with band energies (8 atoms, 75 k-points, with a search for the band edges over many further k-points): 14 s on 16 vCPUs (AMD EPYC).", "r²SCAN+SOC single point with band energies (8 atoms, 75 k-points, bands at 7 k-points): 28 s on 4 vCPUs (AMD EPYC).", "r²SCAN single point with band energies (8 atoms, 75 k-points, bands at 7 k-points): 10 s on 4 vCPUs (AMD EPYC).", "Together these used 44 vCPU-minutes."]}}